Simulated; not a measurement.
{"layers_of": "CN", "formula": "CN", "series": "Only the coverage changes.", "face": "IrAl(110)", "about": "Part of a network of reactions for the thermal atomic layer deposition of IrAl on itself. The slab was cut from the crystal at rev-vdW-DF2's lattice (a = 3.006 Å), and is 6.5 Å thick, with its lowest 50% of atoms held and Al and Ir outermost. In rev-vdW-DF2 it had the lowest surface energy, by only 1 to 3%, of 8 endings of 5 low-index faces that aren't polar, each in its smallest cell, at chemical potentials midway between those of the film's equilibria with its two neighbouring solids. In rev-vdW-DF2's tests of this slab with Cl, CO and an adatom, a finer k-mesh than the energies' moved an energy of adsorption by up to 0.04 eV (2.2%), a wider cell (where the site was the same) by 0.02 eV (1.0%), and more held layers by 0.08 eV (4.1%), where the percentages are of those energies' mean size.", "method": "Plane-wave PAW DFT in our DFT code. rev-vdW-DF2 made the structures and vibrations, from starts that learned potentials proposed, and r²SCAN+rVV10, optB88-vdW and RPBE are single points on those structures. optB88-vdW is close kin to rev-vdW-DF2, so their agreement shows little. RPBE has no dispersion, so it binds large fragments too weakly, to the slab and to each other. A star marks what is adsorbed. Energies are electronic, with no zero-point energy unless they say so. PET-MAD ran with D3 dispersion. The slab is Al32Ir32, with its lowest 32 atoms held, in a cell of 1.02 nm² by 22.5 Å, with a dipole correction. Its k-mesh is 2×2 shifted for structures and 3×3 for energies, which are extrapolated from a Gaussian smearing of 0.2 eV. Each energy had a search for lower electronic states. rev-vdW-DF2's also tested for a magnet, and the other methods have spin only where it found one. Each layer is the lowest that was found with every copy whole and touching the slab, and with no atom of the slab over about 1.8 Å from its site. It has to repeat with the cell, so an order that doesn't fit is missed. Copies may not come within bonding distance, of about 1.25 single bonds, except by metal, Si or B atoms, or as bare P. Nothing here tests a layer against breaking up, or against a compound of the film.", "known_errors": ["Against 9 binding energies of H, O and small molecules on Ru, Rh and Ir, derived from measurements, the mean absolute error was 0.33 eV (29% of the mean size) in rev-vdW-DF2, 0.49 (43%) in r²SCAN+rVV10, 0.33 (29%) in optB88-vdW and 0.29 (25%) in RPBE. In rev-vdW-DF2, all of them were too strong. RPBE's error is mostly that of NH₃ and two alkanes, which it binds too weakly or not at all. In rev-vdW-DF2, 7 differences between them of over 0.2 eV (0.61 on average) were 25% off, and 100% had the right sign. So rev-vdW-DF2 missed our pass mark (0.2 eV and 25%, with differences under 50% off and 85% right in sign). Trends between faces are barely tested. No measured case had a halogen, a precursor or a large ligand, or was on Mo or a compound.", "Against the 7 densest layers seen in vacuum on Ru and Rh, the mean absolute error was 0.10 of a layer (17% of the mean size) in rev-vdW-DF2, 0.14 (23%) in r²SCAN+rVV10, 0.10 (17%) in optB88-vdW and 0.08 (14%) in RPBE. Ours end where one more molecule binds by under 30 kT, partly at assumed temperatures, and Cl's and Br's were 56% and 31% too dense in rev-vdW-DF2, though slow sticking may limit the measured ones. Against 2 measured falls of binding with coverage on Ru, the mean absolute error was 0.18 eV (41% of the mean size) in rev-vdW-DF2, 0.15 (34%) in r²SCAN+rVV10, 0.18 (40%) in optB88-vdW and 0.07 (16%) in RPBE. So rev-vdW-DF2 met our pass mark (20% in the layers, and 0.2 eV and 50% in the falls). No measured case was of a large ligand, or on Mo or a compound.", "For 42 random fragments and faces, a search twice as long from another seed differed by 0.010 eV a copy on average over 216 counts (4% of their mean change with coverage), and 0.24 at worst, where no atom of the slab had moved by over 0.8 Å. Where one had, it was 0.037 eV a copy on average over 69 counts (11% of their mean change with coverage), and 0.23 at worst.", "In 54 random cases with no spin in the narrower cells, VASP's r²SCAN+rVV10 gave the changes in a copy's mean energy with coverage within 0.011 eV of this program's on average (2.4% of their mean size), and 0.05 eV at worst."], "search": "At each count the learned potential PET-MAD began 48 to 96 relaxations, of ordered and random arrangements and of changes to the lowest. Another learned potential also ranked the lowest, with short anneals. DFT relaxed up to 5 of each count, and a lower one may exist.", "reaction": "CH4(g) + NH3(g) → CN* + 3.5 H2(g)", "how_to_read": "A further copy's energy is the mean for those added since the row before. Structures have z from the clean slab's highest atom. Only the last listed copy vibrates, with everything else still, and it needn't be a typical one.", "clean_face_in_rev-vdW-DF2": {"sides_Å": [[10.41, 0.0], [-3.47, 9.82]], "repeats_of_its_smallest_cell": 8, "work_function_eV": 5.22, "highest_atoms_Å": "Al 6.94 6.14 -2.25; Al 1.74 6.14 -2.25; Al 5.21 3.68 -2.25; Al 8.68 1.23 -2.25; Al 0.00 3.68 -2.25; Al 3.47 1.23 -2.25; Al 3.47 8.59 -2.25; Al -1.74 8.59 -2.25; Ir 4.34 6.14 -2.33; Ir -0.87 6.14 -2.33; Ir 2.60 3.68 -2.33; Ir 6.08 1.23 -2.33; Ir 7.81 3.68 -2.33; Ir 0.87 1.23 -2.33; Ir 0.87 8.59 -2.33; Ir 6.08 8.59 -2.33; Al 5.21 7.36 0.00; Al 0.00 7.36 0.00; Al 3.47 4.91 0.00; Al 6.94 2.45 0.00; Al -1.73 4.91 0.00; Al 1.74 2.45 0.00; Al 5.21 0.00 0.00; Al 0.00 0.00 0.00; Ir 6.08 4.91 -0.25; Ir 0.87 4.91 -0.25; Ir 4.34 2.45 -0.24; Ir 7.81 0.00 -0.24; Ir -0.87 2.45 -0.24; Ir 2.60 0.00 -0.24; Ir 2.60 7.36 -0.25; Ir -2.60 7.36 -0.25"}, "layers": [{"copies": 1, "per_nm²": 1.0, "each_further_copy_eV": {"rev-vdW-DF2": 2.17, "r²SCAN+rVV10": 2.39, "optB88-vdW": 2.06, "RPBE": 2.62, "range": "0.56 eV, 24% of their mean size (0.33 eV without RPBE)", "signs": "agree"}, "in_rev-vdW-DF2": {"copies_by_their_bonds": {"C to 1 Al and 1 Ir; N to 1 Al": 1}, "bonds_to_the_slab_Å": {"C–Al": "2.21", "C–Ir": "1.95", "N–Al": "2.14"}, "mean_bader_charge_e": -0.83, "work_function_eV": 5.54, "largest_move_of_a_slab_atom_Å": 0.27, "the_last_copy's_wavenumbers_cm-1": "97 212 364 395 496 1908", "structure_Å": "C 4.67 1.56 1.51; N 4.99 0.64 2.20"}}, {"copies": 2, "per_nm²": 2.0, "each_further_copy_eV": {"rev-vdW-DF2": 2.11, "r²SCAN+rVV10": 2.23, "optB88-vdW": 2.05, "RPBE": 2.71, "range": "0.66 eV, 29% of their mean size (0.18 eV without RPBE)", "signs": "agree"}, "mean_of_all_copies_eV": {"rev-vdW-DF2": 2.14, "r²SCAN+rVV10": 2.31, "optB88-vdW": 2.06, "RPBE": 2.67}, "in_rev-vdW-DF2": {"copies_by_their_bonds": {"C to 1 Al and 1 Ir; N to 1 Al": 2}, "bonds_to_the_slab_Å": {"C–Al": "2.22", "C–Ir": "1.94", "N–Al": "2.10"}, "to_the_nearest_other_copy_Å": "3.09", "mean_bader_charge_e": -0.82, "work_function_eV": 5.67, "largest_move_of_a_slab_atom_Å": 0.22, "the_last_copy's_wavenumbers_cm-1": "128 242 341 410 499 1874", "structure_Å": "C 4.49 1.37 1.40; N 4.71 0.34 1.99; C 7.65 1.08 1.40; N 7.43 2.10 2.00"}}, {"copies": 3, "per_nm²": 2.9, "each_further_copy_eV": {"rev-vdW-DF2": 2.04, "r²SCAN+rVV10": 2.21, "optB88-vdW": 1.96, "RPBE": 2.52, "range": "0.56 eV, 26% of their mean size (0.25 eV without RPBE)", "signs": "agree"}, "mean_of_all_copies_eV": {"rev-vdW-DF2": 2.11, "r²SCAN+rVV10": 2.28, "optB88-vdW": 2.02, "RPBE": 2.62}, "in_rev-vdW-DF2": {"copies_by_their_bonds": {"C to 1 Al and 1 Ir; N to 1 Al": 3}, "bonds_to_the_slab_Å": {"C–Al": "2.21 to 2.23", "C–Ir": "1.93 to 1.95", "N–Al": "2.10 to 2.11"}, "to_the_nearest_other_copy_Å": "3.13 to 4.07", "mean_bader_charge_e": -0.83, "work_function_eV": 5.89, "largest_move_of_a_slab_atom_Å": 0.35, "the_last_copy's_wavenumbers_cm-1": "104 241 356 399 495 1906", "structure_Å": "C 7.88 1.22 1.29; N 7.83 2.34 1.76; C 4.63 1.49 1.44; N 4.93 0.52 2.07; C 1.81 4.98 1.52; N 2.80 5.04 2.20"}}, {"copies": 4, "per_nm²": 3.9, "each_further_copy_eV": {"rev-vdW-DF2": 2.14, "r²SCAN+rVV10": 2.35, "optB88-vdW": 2.02, "RPBE": 2.5, "range": "0.48 eV, 21% of their mean size (0.33 eV without RPBE)", "signs": "agree"}, "mean_of_all_copies_eV": {"rev-vdW-DF2": 2.11, "r²SCAN+rVV10": 2.3, "optB88-vdW": 2.02, "RPBE": 2.59}, "in_rev-vdW-DF2": {"copies_by_their_bonds": {"C to 1 Al and 1 Ir; N to 1 Al": 4}, "bonds_to_the_slab_Å": {"C–Al": "2.19 to 2.22", "C–Ir": "1.94 to 1.96", "N–Al": "2.10 to 2.12"}, "to_the_nearest_other_copy_Å": "4.00 to 4.12", "mean_bader_charge_e": -0.82, "work_function_eV": 6.17, "largest_move_of_a_slab_atom_Å": 0.31, "the_last_copy's_wavenumbers_cm-1": "99 239 356 403 502 1905", "structure_Å": "C 0.71 3.77 1.35; N 0.73 2.67 1.85; C -1.72 7.47 1.51; N -0.74 7.54 2.20; C 5.24 2.58 1.52; N 6.22 2.66 2.21; C 4.54 8.95 1.52; N 4.79 7.99 2.20"}}, {"copies": 6, "per_nm²": 5.9, "each_further_copy_eV": {"rev-vdW-DF2": 2.34, "r²SCAN+rVV10": 2.6, "optB88-vdW": 2.23, "RPBE": 2.88, "range": "0.65 eV, 26% of their mean size (0.37 eV without RPBE)", "signs": "agree"}, "mean_of_all_copies_eV": {"rev-vdW-DF2": 2.19, "r²SCAN+rVV10": 2.4, "optB88-vdW": 2.09, "RPBE": 2.69}, "in_rev-vdW-DF2": {"copies_by_their_bonds": {"C to 1 Al and 1 Ir; N to 1 Al": 6}, "bonds_to_the_slab_Å": {"C–Al": "2.18 to 2.20", "C–Ir": "1.96 to 1.97", "N–Al": "2.10 to 2.20"}, "to_the_nearest_other_copy_Å": "3.06 to 3.68", "mean_bader_charge_e": -0.77, "work_function_eV": 6.8, "largest_move_of_a_slab_atom_Å": 0.29, "the_last_copy's_wavenumbers_cm-1": "147 203 380 385 497 1955", "structure_Å": "C 6.61 4.16 1.43; N 7.09 3.29 2.09; C 8.73 0.20 1.46; N 9.74 0.34 2.10; C 1.09 4.05 1.50; N 1.38 3.10 2.15; C -1.75 7.40 1.53; N -0.78 7.45 2.21; C 4.53 1.61 1.49; N 4.78 0.66 2.16; C 3.46 7.22 1.54; N 4.42 7.17 2.24"}}, {"copies": 7, "per_nm²": 6.8, "each_further_copy_eV": {"rev-vdW-DF2": 2.72, "r²SCAN+rVV10": 2.98, "optB88-vdW": 2.64, "RPBE": 3.49, "range": "0.85 eV, 29% of their mean size (0.34 eV without RPBE)", "signs": "agree"}, "mean_of_all_copies_eV": {"rev-vdW-DF2": 2.27, "r²SCAN+rVV10": 2.48, "optB88-vdW": 2.17, "RPBE": 2.8}, "in_rev-vdW-DF2": {"copies_by_their_bonds": {"C to 1 Al and 1 Ir; N to 1 Al": 7}, "bonds_to_the_slab_Å": {"C–Al": "2.17 to 2.24", "C–Ir": "1.94 to 1.98", "N–Al": "2.08 to 2.18"}, "to_the_nearest_other_copy_Å": "2.87 to 2.97", "mean_bader_charge_e": -0.78, "work_function_eV": 6.84, "largest_move_of_a_slab_atom_Å": 0.47, "the_last_copy's_wavenumbers_cm-1": "199 233 369 402 483 1943", "structure_Å": "C 4.85 1.86 1.49; N 5.27 1.01 2.22; C -1.80 7.31 1.58; N -0.87 7.38 2.32; C 3.53 7.41 1.51; N 4.51 7.39 2.18; C 9.34 1.29 1.24; N 9.33 0.15 1.66; C 1.70 4.81 1.53; N 2.67 4.75 2.21; C 6.86 4.68 1.50; N 7.79 4.56 2.23; C 2.07 0.85 1.38; N 1.65 1.77 2.01"}}, {"copies": 8, "per_nm²": 7.8, "each_further_copy_eV": {"rev-vdW-DF2": 3.09, "r²SCAN+rVV10": 3.34, "optB88-vdW": 3.01, "RPBE": 3.75, "range": "0.74 eV, 22% of their mean size (0.33 eV without RPBE)", "signs": "agree"}, "mean_of_all_copies_eV": {"rev-vdW-DF2": 2.37, "r²SCAN+rVV10": 2.59, "optB88-vdW": 2.27, "RPBE": 2.92}, "in_rev-vdW-DF2": {"copies_by_their_bonds": {"C to 1 Al and 1 Ir; N to 1 Al": 8}, "bonds_to_the_slab_Å": {"C–Al": "2.16 to 2.17", "C–Ir": "1.97", "N–Al": "2.15 to 2.16"}, "to_the_nearest_other_copy_Å": "2.77", "mean_bader_charge_e": -0.76, "work_function_eV": 7.23, "largest_move_of_a_slab_atom_Å": 0.18, "the_last_copy's_wavenumbers_cm-1": "183 238 381 402 503 1958", "structure_Å": "C 8.69 2.54 1.47; N 7.74 2.64 2.17; C 1.75 7.45 1.46; N 0.79 7.55 2.17; C 3.98 3.23 1.47; N 3.56 4.10 2.17; C 7.45 8.14 1.46; N 7.03 9.01 2.17; C 5.71 5.69 1.47; N 5.30 6.55 2.17; C 2.24 0.78 1.47; N 1.82 1.64 2.17; C 6.95 0.08 1.47; N 6.00 0.19 2.17; C 0.01 4.99 1.47; N -0.94 5.10 2.17"}}, {"copies": 12, "per_nm²": 11.7, "each_further_copy_eV": {"rev-vdW-DF2": 4.19, "r²SCAN+rVV10": 4.5, "optB88-vdW": 4.12, "RPBE": 4.81, "range": "0.69 eV, 16% of their mean size (0.38 eV without RPBE)", "signs": "agree"}, "mean_of_all_copies_eV": {"rev-vdW-DF2": 2.97, "r²SCAN+rVV10": 3.22, "optB88-vdW": 2.89, "RPBE": 3.55}, "in_rev-vdW-DF2": {"copies_by_their_bonds": {"C to 1 Al and 1 Ir": 8, "C to 1 Ir": 4}, "bonds_to_the_slab_Å": {"C–Al": "2.12", "C–Ir": "1.98 to 2.00"}, "to_the_nearest_other_copy_Å": "2.43 to 2.80", "mean_bader_charge_e": -0.53, "work_function_eV": 8.77, "largest_move_of_a_slab_atom_Å": 0.14, "the_last_copy_is_bonded": "C to 1 Al and 1 Ir", "the_last_copy's_wavenumbers_cm-1": "136 220 343 409 462 2054", "structure_Å": "C 3.16 10.10 1.44; N 2.47 10.02 2.39; C 1.42 7.64 1.44; N 0.74 7.57 2.39; C 8.36 2.73 1.44; N 7.68 2.66 2.39; C -0.31 5.19 1.44; N -1.00 5.11 2.39; C 4.34 2.45 1.71; N 4.34 2.45 2.88; C -0.87 9.82 1.71; N -0.87 9.81 2.88; C 6.08 4.91 1.71; N 6.07 4.91 2.88; C -2.60 7.36 1.71; N -2.60 7.36 2.88; C 0.32 2.17 1.44; N 1.01 2.25 2.39; C 5.52 9.54 1.44; N 6.22 9.61 2.39; C 2.05 4.63 1.44; N 2.74 4.70 2.39; C 3.79 7.08 1.44; N 4.48 7.16 2.39"}}, {"copies": 13, "per_nm²": 12.7, "each_further_copy_eV": {"rev-vdW-DF2": 6.59, "r²SCAN+rVV10": 6.97, "optB88-vdW": 6.59, "RPBE": 7.59, "range": "1.00 eV, 14% of their mean size (0.38 eV without RPBE)", "signs": "agree"}, "mean_of_all_copies_eV": {"rev-vdW-DF2": 3.25, "r²SCAN+rVV10": 3.51, "optB88-vdW": 3.17, "RPBE": 3.86}, "in_rev-vdW-DF2": {"copies_by_their_bonds": {"C to 1 Al and 1 Ir": 6, "C to 1 Ir": 4, "C to 2 Al and 1 Ir": 2, "C to 1 Al and 2 Ir; N to 1 Al and 2 Ir": 1}, "bonds_to_the_slab_Å": {"C–Al": "1.95 to 2.51", "C–Ir": "1.97 to 2.23", "N–Al": "1.83", "N–Ir": "2.17 to 2.22"}, "to_the_nearest_other_copy_Å": "2.34 to 2.54", "mean_bader_charge_e": -0.55, "work_function_eV": 8.74, "largest_move_of_a_slab_atom_Å": 0.36, "the_last_copy_is_bonded": "C to 2 Al and 1 Ir", "the_last_copy's_wavenumbers_cm-1": "159 197 334 403 428 2054", "structure_Å": "C 1.42 7.73 1.47; N 0.91 7.71 2.53; C 8.38 2.82 1.45; N 7.85 2.78 2.50; C 4.19 2.34 1.69; N 4.12 2.30 2.86; C 5.49 9.43 1.45; N 6.11 9.41 2.45; C 3.69 7.01 1.50; N 4.19 7.03 2.57; C 2.72 0.10 1.69; N 2.74 0.13 2.86; C 5.66 4.41 1.85; N 5.77 4.60 3.01; C 7.36 5.82 0.98; N 6.39 6.59 0.86; C 2.02 4.53 1.47; N 2.58 4.55 2.51; C 0.29 2.07 1.44; N 0.85 2.10 2.48; C -2.03 7.74 1.83; N -2.11 7.51 2.98; C -0.23 5.21 1.53; N -0.68 5.15 2.61; C 3.17 10.20 1.45; N 2.60 10.17 2.48"}}], "denser_layers": "The search stopped once further copies bound over 3.5 eV more weakly than a lone one on PET-MAD. Beyond 12 in the cell further copies bind over 3.5 eV more weakly than a lone one in rev-vdW-DF2, so those rows are forced packings. A real layer may saturate well before that.", "lower_structures": ["In rev-vdW-DF2, with 13 in the cell, a start in which one of the slab's atoms left its site ended 4.14 eV a cell lower, so that layer is at best metastable."], "whether_the_methods_agree_on_further_copies": {"margin_eV": 0.05, "on_each_member's_sign": {"agree": 9, "disagree": 0}, "on_each_pair's_order": {"agree": 31, "disagree": 2, "too_close_to_tell": 3}}, "notes_on_the_results": {"doubts": ["The layer of 10 has no energy. In DFT one of the slab's atoms left its site."]}, "run_times": ["a search for a fragment's layers with the learned potential PET-MAD (92 atoms): 2,529 s on 16 vCPUs (Intel Xeon).", "anneals by molecular dynamics, and relaxations with a learned potential, and not DFT, 10 runs (66 to 90 atoms): 93 to 127 s each on one shared H100.", "relaxations with a learned potential, and not DFT, 10 runs (66 to 90 atoms): 1 to 3 s each on one shared H100.", "rev-vdW-DF2 relaxation of a slab in our DFT code, 44 runs (64 to 90 atoms): 18 to 303 s each on 16 vCPUs (AMD EPYC, Intel Xeon).", "rev-vdW-DF2 single point on a slab in our DFT code, with a search for lower electronic states, 11 runs (64 to 90 atoms): 18 to 382 s each on 16 vCPUs (AMD EPYC).", "r²SCAN+rVV10 single point on a slab in our DFT code, with a search for lower electronic states, 10 runs (64 to 90 atoms): 67 to 181 s each on 16 vCPUs (AMD EPYC).", "optB88-vdW single point on a slab in our DFT code, with a search for lower electronic states, 10 runs (64 to 90 atoms): 24 to 124 s each on 16 vCPUs (AMD EPYC, Intel Xeon).", "RPBE single point on a slab in our DFT code, with a search for lower electronic states, 10 runs (64 to 90 atoms): 18 to 61 s each on 16 vCPUs (AMD EPYC).", "rev-vdW-DF2 force constants of an adsorbate by finite differences in our DFT code, 9 runs (66 to 90 atoms): 155 to 253 s each on 16 vCPUs (AMD EPYC)."]}